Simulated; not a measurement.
{"formula": "Mn(SO2)2(AsF6)2", "space_group": "Fdd2", "property": "magnetic ground state among collinear orders", "method": {"name": "r²SCAN+U (U = 1.7 eV on Mn)", "program": "dft", "known_error": "On oxides and halides with a U in our tests, it told rightly whether a magnet has a net moment or is an antiferromagnet in 158 of 184, missed measured ordered moments by 0.3 μB on average, and gave an order to 10 of 11 that really have none. Its competing phases and elements may have used one too. Put on one zero, their energies agreed within 0.13 meV per atom in nine of ten, but about one magnetic run in fifty ended in another state."}, "notes": ["The moments are spins alone, and a site's is that within a sphere whose radius is about 0.4 of its atom's shortest bond.", "In our tests on five chlorides and bromides, the gap in r²SCAN with a U was up to 1.5 eV too narrow. We have tested no fluoride, whose gap may be several eV too narrow."], "caution": "Some of these results are doubtful; see the notes after them.", "structure": {"cell": {"a": 15.06, "b": 18.086, "c": 9.063}, "sites": [["Mn", "8a", 0, 0, 0.0061], ["As", "16b", 0.0893, 0.1927, 0.946], ["S", "16b", 0.0943, 0.1536, 0.4628], ["O", "16b", 0.0649, 0.1054, 0.3477], ["O", "16b", 0.0871, 0.4571, 0.6728], ["F", "16b", 0.0033, 0.2031, 0.0699], ["F", "16b", 0.0168, 0.1834, 0.802], ["F", "16b", 0.0708, 0.4278, 0.0846], ["F", "16b", 0.0838, 0.0951, 0.9812], ["F", "16b", 0.0854, 0.4486, 0.3491], ["F", "16b", 0.0964, 0.2873, 0.9234]], "relaxed_in": "r²SCAN+U (U = 1.7 eV on Mn)", "starting_structure": "a measured one from the Crystallography Open Database"}, "values": {"magnetic_order": "antiferromagnetic", "kind_of_order_is_decided_in_this_method": true, "net_moment_μB_per_formula_unit": 0.0, "site_moments_μB": {"Mn": [4.29, -4.29]}, "list_of_orders": [{"order": "the ground state's order (spins opposed in all of the Mn–Mn pairs at 6.31 Å)", "energy_meV_per_magnetic_atom": -1.2}, {"order": "spins opposed in 3/4 of the Mn–Mn pairs at 6.31 Å", "energy_meV_per_magnetic_atom": -0.9}, {"order": "spins opposed in half of the Mn–Mn pairs at 6.31 Å", "energy_meV_per_magnetic_atom": -0.6}, {"order": "spins opposed in 1/4 of the Mn–Mn pairs at 6.31 Å", "energy_meV_per_magnetic_atom": -0.3}, {"order": "parallel spins", "energy_meV_per_magnetic_atom": 0}]}, "ground_state": {"method": "r²SCAN+U", "program": "dft", "energy_above_hull_meV_per_atom": 27}, "notes_on_the_results": {"notes": ["By their coarse meshes of k-points, the list's energies can be several meV off.", "Spins are opposed in all of the Mn–Mn pairs at 6.31 Å and in none at 8.79 Å. The spins form alternating (010) layers, 4.5 Å apart. With its spins parallel, the net moment is 5.00 μB per formula unit, which counts the spin outside the spheres too.", "This is the lowest state found from five collinear starts. The list's distances and energies, per Mn, are from rougher runs with fewer k-points, on the structure relaxed from parallel spins. With the full k-points, and relaxed only where that promised a gain, this state lies 1.2 meV per Mn below parallel spins. Relaxing this order promised next to no gain, so its structure is the one to which the parallel start relaxed."]}}